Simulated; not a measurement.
{"formula": "Ca2Sn3Bi3", "space_group": "P-62m", "property": "orbital make-up of the electronic states", "method": {"name": "r²SCAN+rVV10, with Löwdin's projections of the states", "program": "our DFT code", "known_error": "In our tests on 61 crystals, our DFT code and VASP agreed within 0.05 eV on a centre and 1 point on a share nine times in ten, but another choice of orbitals often changes a share by 10 to 60% of itself, and typically moves a centre by 0.1 eV, or by 0.3 for an early metal's d and 0.7 for a metal's p."}, "notes": ["Our DFT code projects the states on free atoms' orbitals, made orthogonal by Löwdin's method, and our own script averages over energy, so counts and shares are approximate.", "A shell's centre is the mean energy of the middle 80% of its filled states, over all its element's atoms, and its marks are the means around their 10% and 90% points. Its count includes its share of the bonds, so a formally empty shell has one too.", "Energies are from the Fermi level, and states are counted down to −17 eV. A shell may have gaps between its marks, so its centre is a mean and needn't be a level. Weight in a distant band can pull a mark far out, and the centre too.", "Densities of states are of both spins, and are converged to about 5%, except beside narrow peaks and in dips. Those at the Fermi level are averaged over about 0.1 eV, so beside a steep edge they take in its tail.", "The rest of the states lies in shells that aren't named, such as most elements' outer s, or in no orbital, as between the atoms. Most metals' empty p shells aren't projected on, so their neighbours' counts and shares take in part of that weight.", "The empty d shell of Ca is projected on for the shares, and not for the counts.", "The d shell of Ca is wide enough to take in part of the neighbours' states, so its weight at the Fermi level can be too high.", "These states are calculated without spin–orbit coupling, which would split Bi 6p and Sn 5p."], "values": {"filled_shells": {"Sn 5s": {"electrons_per_atom": 1.7, "centre_eV": -6.82, "lower_mark_eV": -10.2, "upper_mark_eV": -1.8}, "Sn 5p": {"electrons_per_atom": 2.4, "centre_eV": null, "lower_mark_eV": null, "upper_mark_eV": -1.1}, "Bi 6s": {"electrons_per_atom": 1.8, "centre_eV": -10.78, "lower_mark_eV": -11.8, "upper_mark_eV": -6.6}, "Bi 6p": {"electrons_per_atom": 3.8, "centre_eV": -2.18, "lower_mark_eV": -5.2, "upper_mark_eV": -0.6}}, "states_at_the_fermi_level_per_eV_per_atom": 0.34, "mean_states_per_eV_per_atom_in_ranges_from_the_fermi_level": {"−1.5 to 0 eV": 0.55, "−0.3 to 0 eV": 0.32, "0 to 0.3 eV": 0.43, "0 to 1.5 eV": 0.46}, "shares_at_the_fermi_level_percent": {"Bi 6p": 53, "Ca 3d": 15, "Sn 5p": 14, "Sn 5s": 12, "Bi 6s": 1, "the rest": 5}, "states_at_the_fermi_level_per_eV_per_atom_of_its_element": {"Ca 3d": 0.2, "Sn 5s": 0.11, "Sn 5p": 0.13, "Bi 6s": 0.011, "Bi 6p": 0.48}}, "structure": {"cell": {"a": 8.093, "c": 4.22}, "sites": [["Ca", "2c", "1/3", "2/3", 0], ["Sn", "3f", 0.2165, 0, 0], ["Bi", "3g", 0.6506, 0, 0.5]], "relaxed_in": "r²SCAN+rVV10", "starting_structure": "a calculated one from the Alexandria database"}, "ground_state": {"method": "r²SCAN+rVV10", "program": "our DFT code", "energy_above_hull_meV_per_atom": 103, "magnetic_order": "none"}, "notes_on_the_results": {"notes": ["Part of Sn 5p lies far down, among the s bands, which pull its lower mark down to −9.3 eV, and can pull its centre too, which comes out at −3.27 eV, so neither is given as a value.", "Within 1.5 eV of the Fermi level the density of states, per eV and atom and averaged over about 0.1 eV, is highest (0.96) at +1.15 eV. Within 1.5 eV of the Fermi level it is lowest (0.11) at +0.60 eV.", "The remaining notes are on the crystal's structure and ground state.", "Spin–orbit coupling takes the ground state's density of states at the Fermi level from 0.34 to 0.42 per eV per atom."]}, "run_times": {"this_property": ["Our DFT code, r²SCAN+rVV10 single point with density of states, 2 runs (8 atoms, 225 k-points, 1,600-point k-mesh for the density of states): 24 to 31 s each on 16 vCPUs (AMD EPYC).", "Of these, the runs added for the analysis of the shells (methods run: r²SCAN+rVV10) used 6.4 vCPU-minutes.", "Of these, the runs added for the analysis of the Fermi level (methods run: r²SCAN+rVV10) used 8.3 vCPU-minutes.", "A calculation may also rest on runs that weren't added for it."]}}